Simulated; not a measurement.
{"formula": "YMg", "space_group": "Pm-3m", "property": "the elastic constants, and the bulk, shear and Young's moduli, in a hybrid", "method": {"name": "small strains in a hybrid, starting from the crystal as relaxed in HSEsol", "program": "dft", "run_in": "HSEsol", "as_run": ["The DFT code strained the relaxed crystal in HSEsol. Its stresses are corrected for a coarse k-mesh by runs of r²SCAN. r²SCAN has next to no gap there, so that correction is rough."], "in_general": "The crystal is strained slightly along each independent direction, in the hybrid that relaxed it and its own magnetic order. Each cell's atoms are relaxed on a coarse k-mesh, and r²SCAN's change of stress on a fine one corrects for that, except in a magnetic or correlated insulator, or where a strain nearly closes r²SCAN's gap. The moduli are Hill's means at 0 K. The DFT code relaxes the crystal and each strained cell's atoms, and gives the stresses. Our own scripts combine them and fit the constants.", "caveats": ["Those differ slightly, which adds to the error of any difference between the runs, and can by itself fail a check."]}, "caution": "Some of these results are doubtful; see the notes after them.", "structure": {"cell": {"a": 3.784}, "sites": [["Y", "1a", 0, 0, 0], ["Mg", "1b", 0.5, 0.5, 0.5]], "relaxed_in": "HSEsol", "starting_structure": "a measured one from the Crystallography Open Database"}, "values": {"bulk_modulus_in_GPa": 46, "shear_modulus_in_GPa": 26, "Young's_modulus_in_GPa": 67}, "notes_on_the_results": {"notes": ["The DFT code strained the relaxed crystal in HSEsol. Its stresses are corrected for a coarse k-mesh by runs of r²SCAN. r²SCAN has next to no gap there, so that correction is rough.", "Elastic constants in GPa (atoms relaxed under strains of about 2%): C₁₁ = 61.1, C₁₂ = 37.9, C₄₄ = 45.5.", "A polycrystal, by Hill's mean: bulk modulus 45.6 GPa, shear modulus 26.5 GPa, Young's modulus 66.6 GPa, Poisson's ratio 0.26. The crystal is so anisotropic that the mean is only a rough guide, since Reuss's and Voigt's bounds put the shear modulus between 21.0 and 32.0 GPa.", "With 1,372 k-points on the coarse mesh in place of 864, the bulk and shear moduli are 45.6 and 26.5 GPa, and single strains' stiffnesses move by up to 1%.", "Held at the hybrid's lattice and not its own, and with its atoms relaxed, r²SCAN gives a bulk modulus of 47.8 GPa and a shear modulus of 25.9 GPa."], "on_the_method": {"caveats": ["With 1,372 k-points on the coarse mesh in place of 864, the bulk and shear moduli are 45.6 and 26.5 GPa, and single strains' stiffnesses move by up to 1%."]}}, "run_times": {"this_calculation": ["r²SCAN relaxation in a fixed cell for the elastic constants (2 atoms, 22×22×22 k-mesh, 1 step): 7 s on 4 vCPUs (AMD EPYC).", "r²SCAN relaxation in a fixed cell for the elastic constants, 2 runs (2 atoms, 22×22×22 k-mesh, 1 step): 13 to 14 s each on 16 vCPUs.", "HSEsol relaxation in a fixed cell for the elastic constants, 2 runs (2 atoms, 864 k-points, 1 step): 24 to 56 s each on 16 vCPUs.", "r²SCAN single point for the elastic constants, 4 runs (2 atoms): from 6 s (864 k-points) to 8 s (1,372 k-points) on 4 vCPUs, summing to 26 s.", "r²SCAN single point for the elastic constants, 2 runs (2 atoms, 22×22×22 k-mesh): 21 to 31 s each on 4 vCPUs.", "HSEsol single point for the elastic constants, 2 runs (2 atoms, 1,372 k-points): 77 to 81 s each on 16 vCPUs (Intel Xeon).", "Together these used 76 vCPU-minutes."]}}